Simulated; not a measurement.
{"formula": "Cs2KNp2S7", "space_group": "I4/mmm", "property": "magnetic ground state among collinear orders", "method": {"name": "r²SCAN+rVV10", "program": "dft", "known_error": "On compounds of Ce, Yb and the actinides in our tests, it told rightly whether a magnet has a net moment or is an antiferromagnet in 29 of 41, and gave moments to 30 of 43 that have no magnetic order."}, "notes": ["The moments are spins alone, and a site's is that within a sphere whose radius is about 0.4 of its atom's shortest bond.", "A label such as S2 counts that element's sites, in the structure's order.", "The values with spin–orbit coupling rest on a further run, with no atom moved and the spins started along c. All the others leave it out. A small change in an actinide's spin doesn't show that the coupling matters little.", "A partly filled 5f shell has several states in r²SCAN, and a calculation can end in one that is up to 0.1 eV per atom above the lowest, with another gap and another ranking of the magnetic orders.", "The moments on neptunium are the spins alone, without the orbital moment, which opposes the spin and is usually as large or larger. The real moments on neptunium, and their order, may be quite different, or they may vanish.", "r²SCAN puts the filled 5f levels of neptunium too high and the empty ones too low, which can close a gap.", "r²SCAN+rVV10 can give a metal moments that are too large, or that the real one lacks, and can choose the wrong order."], "caution": "Some of these results are doubtful; see the notes after them.", "structure": {"cell": {"a": 5.173, "c": 27.264}, "sites": [["Cs", "4e", 0, 0, 0.1855], ["K", "2a", 0, 0, 0], ["Np", "4e", 0, 0, 0.4061], ["S", "2b", 0, 0, 0.5], ["S", "4e", 0, 0, 0.3163], ["S", "8g", 0, 0.5, 0.0911]], "relaxed_in": "r²SCAN+rVV10", "starting_structure": "a calculated one from the Alexandria database"}, "values": {"magnetic_order": "antiferromagnetic", "kind_of_order_is_decided_in_this_method": true, "net_moment_μB_per_formula_unit": 0.0, "site_moments_μB": {"Np": [2.0, -2.0], "S2": [0.17, -0.17], "S3": [0.13, -0.13]}, "with_spin_orbit": {"sizes_of_spin_moments_μB": {"Np": 1.81, "S": {"from": 0.0, "to": 0.15}}}, "without_it_on_the_same_k_points": {"sizes_of_spin_moments_μB": {"Np": 2.0, "S": {"from": 0.0, "to": 0.16}}}, "list_of_orders": [{"order": "spins opposed in all of the Np–Np pairs at 5.12 Å, none at 5.17 Å and none at 9.27 Å", "energy_meV_per_magnetic_atom": -15.7}, {"order": "the ground state's order (spins opposed in all of the Np–Np pairs at 5.12 Å, none at 5.17 Å and all at 9.27 Å)", "energy_meV_per_magnetic_atom": -15.6}, {"order": "parallel spins", "energy_meV_per_magnetic_atom": 0}, {"order": "spins opposed in none of the Np–Np pairs at 5.12 Å, none at 5.17 Å and all at 9.27 Å", "energy_meV_per_magnetic_atom": 0.1}, {"order": "spins opposed in all of the Np–Np pairs at 5.12 Å, all at 5.17 Å and half at 9.27 Å", "energy_meV_per_magnetic_atom": 83}]}, "ground_state": {"method": "r²SCAN+rVV10", "program": "dft", "energy_above_hull_meV_per_atom": 118}, "notes_on_the_results": {"notes": ["By their coarse meshes of k-points, the list's energies can be several meV off.", "Spins are opposed in all of the Np–Np pairs at 5.12 Å and in none at 5.17 Å. The spins form alternating (001) layers, 5.1 to 8.5 Å apart. The pairs that S bridges at over 140° are Np–S–Np at 5.12 Å (180°), all opposed; and Np–S–Np at 5.17 Å (177°), all parallel.", "This is the lowest state found from 18 collinear starts. The list's distances and energies, per Np, are from rougher runs with fewer k-points, on one structure close to the final one. With the two compared states relaxed and with the full k-points, this state lies 15.5 meV per Np below parallel spins. The order that is lowest in the list has no final run to set against this one, so the pattern of the opposed spins is in doubt. The list leaves out further states, from +30 up.", "The starting structure's symmetry leaves electrons in a partly filled degenerate level, so strains that split it were tried too, and led to this state. Parallel spins weren't found with the same distortion, so the small difference between the two may hold more than a coupling of the spins.", "Spin–orbit coupling, which the search of orders leaves out, splits an f shell's levels by itself, so the real crystal may gain nothing by distorting.", "Spin–orbit coupling takes the ground state's density of states at the Fermi level from 0.18 to 0.25 per eV per atom."]}}